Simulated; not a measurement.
{"formula": "Ta3RhPt2", "space_group": "P4/mmm", "property": "relaxed structure and formation energy", "method": {"name": "r²SCAN", "program": "dft", "known_error": "On alloys and other crystals with few anions or none in our tests, it missed measured formation enthalpies by 0.05 eV per atom and volumes by 1.5% on average. Its competing phases and elements may have used any of our builds. Put on one zero, their energies agreed within 0.13 meV per atom in nine of ten, but about one magnetic run in fifty ended in another state."}, "notes": ["A learned potential took the relaxation's first steps, and DFT finished it. No distortion of lower symmetry was looked for, except any that an order of spins or orbitals brings, so the crystal may be unstable against one.", "The values with spin–orbit coupling rest on a further run, with no atom moved. All the others leave it out.", "The hull is built from a list of measured and predicted phases of these elements, in the same method. Most of those were relaxed by a learned potential and then loosely by DFT, which in a few left the potential's cell as it was.", "In our tests the cohesive energies of 22 transition metals missed by 0.4 eV per atom on average, and a compound carries its elements' errors in proportion.", "The states at the Fermi level are averaged over about 0.1 eV.", "A label such as Ta1 counts that element's sites, in the structure's order.", "The formation energy is relative to bcc Ta, fcc Rh and fcc Pt.", "Our list of phases has no other structure of this formula, so none was compared."], "values": {"formation_energy_eV_per_atom": -0.626, "energy_above_hull_meV_per_atom": 25, "cohesive_energy_eV_per_atom": 7.4, "band_gap_eV": 0.0, "states_at_fermi_level_per_eV_per_atom": 0.63, "unenhanced_sommerfeld_coefficient_mJ_per_K2_per_mol_of_atoms": 1.49, "density_g_per_cm3": 17.98, "volume_Å3_per_atom": 15.95, "magnetic_order": "none", "formation_energy_with_spin_orbit_eV_per_atom": -0.625, "band_gap_with_spin_orbit_eV": 0.0, "states_at_fermi_level_with_spin_orbit_per_eV_per_atom": 0.64, "dimensions_of_bonding": 3, "is_polar": false, "nearest_neighbours_Å": {"Ta–Rh": 2.77, "Pt–Pt": 2.81, "Ta–Ta": 2.81}, "neighbours": {"Ta1": "4 Ta at 2.81 Å and 8 Pt at 2.85 Å [cuboctahedron]", "Ta2": "4 Rh at 2.77 Å, 4 Ta at 2.81 Å and 4 Pt at 2.87 Å [cuboctahedron]", "Rh": "8 Ta at 2.77 Å and 4 Rh at 2.81 Å [cuboctahedron]", "Pt": "4 Pt at 2.81 Å and 8 Ta (4 at 2.85 and 4 at 2.87 Å) [cuboctahedron]"}, "lowest_mixture_of_other_formulas": [{"formula": "Ta4RhPt3", "space_group": "C2/m", "share_of_atoms": 0.667, "formation_energy_eV_per_atom": -0.663, "structure_is_by_analogy": true}, {"formula": "Ta2RhPt", "space_group": "P4/mmm", "share_of_atoms": 0.333, "formation_energy_eV_per_atom": -0.628, "structure_is_from": "Alexandria"}], "energy_above_that_mixture_meV_per_atom": 25}, "structure": {"cell": {"a": 2.814, "c": 12.086}, "sites": [["Ta", "1a", 0, 0, 0], ["Ta", "2g", 0, 0, 0.34], ["Rh", "1d", 0.5, 0.5, 0.5], ["Pt", "2h", 0.5, 0.5, 0.1684]], "relaxed_in": "r²SCAN", "before_relaxation": {"source": "a calculated one from the Alexandria database", "space_group": "P4/mmm", "cell": {"a": 2.832, "c": 12.171}, "sites": [["Ta", "1a", 0, 0, 0], ["Ta", "2g", 0, 0, 0.3398], ["Rh", "1d", 0.5, 0.5, 0.5], ["Pt", "2h", 0.5, 0.5, 0.1679]]}}, "notes_on_the_results": {"notes": ["No lower state came from starting with parallel or opposed spins."]}, "run_times": {"relaxation_and_ground_state": ["The learned potential PET-MAD, first guess at the structure, which DFT may not use (6 atoms): 12 s on 4 vCPUs (AMD EPYC).", "r²SCAN single point, 14 runs: from 6 s (6 atoms, 324 k-points, light settings) to 29 s (12 atoms, 200 k-points, spin-polarised, light settings) on 4 vCPUs (AMD EPYC), summing to 3.1 min.", "r²SCAN relaxation (6 atoms, 507 k-points, 5 steps): 14 s on 4 vCPUs (AMD EPYC).", "r²SCAN relaxation (6 atoms, 900 k-points, 4 steps): 9 s on 16 vCPUs (AMD EPYC).", "r²SCAN single point with band energies (6 atoms, 484 k-points, bands at 238 k-points): 10 s on 4 vCPUs (AMD EPYC).", "r²SCAN single point with density of states (6 atoms, 200 k-points, 1,600-point k-mesh for the density of states): 9 s on 4 vCPUs (AMD EPYC).", "r²SCAN+SOC single point with density of states (6 atoms, 200 k-points, 1,600-point k-mesh for the density of states): 17 s on 16 vCPUs (AMD EPYC).", "Together these used 22 vCPU-minutes."]}}